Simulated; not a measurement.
{"material": "amorphous Si₄₈B₃₀Al₂₂ oxynitride with 35% N", "family": "silicate glasses and oxynitrides", "design": {"base": "Si", "second": "Al", "second_percent": 22, "third": "B", "third_percent": 30, "fourth": null, "fourth_percent": 0, "nitrogen": 35}, "nominal_atomic_percent": {"Al": 8.87, "B": 12.09, "N": 20.89, "O": 38.8, "Si": 19.35}, "method": "One cell of this glass, which learned potentials quenched from the melt and DFT then relaxed. One cell's values scatter about the glass's. Springs kept the hot anions from pairing. So fast a quench leaves more disorder than a real glass has, and the composition may really crystallise or unmix. VASP then calculated the cells in r²SCAN+rVV10 at one k-point, without spin. A cell counts as relaxed if no force is over 0.15 eV/Å. A learned potential proposes how the ions follow a strain or a field, and directions in which it slides are pinned. That can leave one cell's modulus a fifth too high. The moduli are Voigt's averages, an upper bound. Neighbours are counted within 1.32 times the cation's usual distance to its three nearest anions, and their means are over the cations. The mean bond length averages each kind of bond's median. The formation energy is from the elements' crystals and molecules, whose runs had their own cutoff and k-meshes, with no correction. The electrons' responses are plain r²SCAN's. The spectrum is of independent electrons on a finer mesh, with the empty bands raised by HSE06's shift. Tauc's line is fitted where α is 30,000 to 200,000 per cm, and no gap is given where it ends well below the cells' lowest transitions. The index is at 633 nm, from ε∞ in a finite field, with that spectrum's dispersion.", "check_against_measurements": {"summary": "Against measurements on dense films and bulk glasses of oxides and oxynitrides, this method's mean error, and its root-mean-square error in a change, were: density 1% low and 5% (45 cases); Young's modulus 18% low and 21% (29 cases); index 1% high and 3% (34 cases); dielectric constant κ 3% low and 37% (76 cases); Tauc gap 13% low and 23% (31 cases, and 1 with no value). Over amorphous materials of all sorts, they were 1% high and 2% for 50 bond lengths, and 1% high and 13% for 53 coordination numbers. No formation energy or thermal conductivity was compared.", "properties": {"density": {"bar": "met", "least_change_taken_as_resolved": "12%"}, "Young's modulus": {"bar": "missed, with an error in a change of 21% (23% among films), against a bar of 11% and 64% for predicting no change", "least_change_taken_as_resolved": "26%"}, "refractive index": {"bar": "missed, with an error in a change of 4.1% among films, against a bar of 3.5% and 19% for predicting no change", "least_change_taken_as_resolved": "7%"}, "dielectric constant κ": {"bar": "missed, with an error in a change of 37% (45% among films), against a bar of 15% and 90% for predicting no change", "least_change_taken_as_resolved": "57%"}, "Tauc gap": {"bar": "missed, with an error in a change of 23%, against a bar of 9% and 39% for predicting no change", "least_change_taken_as_resolved": "26%"}, "mean bond length": {"bar": "missed, with an error in a change of 2.7% among films, against a bar of 2% and 22% for predicting no change", "least_change_taken_as_resolved": "4%"}, "mean coordination number": {"bar": "missed, with an error in a change of 13% (15% among films), against a bar of 10% and 69% for predicting no change", "least_change_taken_as_resolved": "17%"}}}, "atoms_in_the_cell": {"Al": 9, "B": 12, "N": 21, "O": 38, "Si": 19}, "density_g_per_cm3": 2.61, "youngs_modulus_gpa": 131.187, "mean_coordination": 3.8, "mean_bond_length_angstrom": 1.66, "formation_energy_ev_per_atom": -2.176, "static_dielectric_constant": 6.146, "refractive_index": 1.711, "tauc_gap_ev": 5.405, "bulk_modulus_gpa": 83.995, "shear_modulus_gpa": 52.911, "electronic_dielectric_constant": 2.873, "hse06_gap_between_levels_at_gamma_ev": 5.143, "failures": [], "structure_from_the_learned_potential": {"cubic_cell_side_angstrom": 10.491, "positions_angstrom": {"Al": [[6.524, 9.218, 3.963], [6.47, 2.437, 0.738], [2.901, 2.601, 6.387], [4.204, 1.052, 0.25], [8.389, 3.753, 1.817], [0.611, 7.92, 1.555], [3.264, 9.123, 2.489], [7.13, 5.393, 10.102], [4.201, 7.615, 5.005]], "B": [[1.754, 7.417, 4.779], [8.947, 8.93, 9.79], [9.264, 5.125, 8.292], [5.389, 4.159, 5.513], [2.701, 0.768, 3.821], [0.79, 3.936, 2.136], [9.908, 9.86, 7.515], [9.1, 10.342, 5.34], [6.789, 5.01, 7.434], [9.217, 6.499, 0.754], [5.158, 0.964, 2.911], [3.539, 5.482, 6.655]], "N": [[2.396, 1.321, 5.081], [1.446, 3.576, 9.236], [8.9, 0.17, 6.844], [6.172, 6.597, 0.71], [6.174, 0.604, 3.823], [10.482, 5.939, 8.6], [2.775, 6.605, 4.223], [6.504, 5.064, 5.984], [10.187, 0.532, 4.64], [9.615, 8.808, 8.497], [6.586, 4.16, 1.065], [7.821, 5.494, 8.31], [8.394, 9.239, 4.759], [8.627, 7.767, 0.17], [10.483, 1.684, 9.724], [4.32, 1.954, 7.447], [1.907, 10.265, 3.081], [0.747, 10.096, 6.939], [2.519, 7.489, 1.738], [1.034, 8.128, 10.278], [1.029, 2.358, 6.889]], "O": [[6.376, 5.593, 3.37], [6.985, 1.931, 8.218], [3.862, 7.915, 9.69], [8.501, 6.623, 4.412], [9.475, 3.775, 8.043], [1.563, 4.967, 2.572], [1.639, 7.786, 7.808], [6.093, 7.626, 4.996], [6.08, 10.4, 6.952], [5.753, 4.31, 8.188], [8.21, 2.159, 0.647], [5.214, 2.408, 9.952], [9.988, 3.84, 2.391], [2.604, 1.33, 10.38], [5.531, 3.113, 4.695], [7.654, 2.864, 3.17], [2.431, 5.12, 7.37], [10.118, 6.539, 1.73], [2.464, 5.846, 9.95], [4.513, 8.858, 3.701], [10.189, 8.822, 2.854], [3.497, 9.75, 7.183], [4.03, 4.287, 5.971], [1.452, 2.931, 1.462], [7.54, 1.913, 5.71], [8.633, 10.193, 10.254], [5.457, 1.296, 1.561], [7.065, 8.581, 2.408], [4.153, 5.299, 2.142], [4.041, 9.773, 0.99], [3.836, 1.115, 3.107], [6.347, 9.022, 10.342], [0.379, 7.439, 4.807], [10.097, 0.664, 1.755], [4.688, 10.469, 9.251], [2.433, 8.46, 5.462], [4.128, 6.653, 6.535], [8.712, 5.257, 0.463]], "Si": [[5.534, 2.71, 8.373], [6.822, 2.116, 4.287], [0.222, 10.443, 3.086], [2.536, 7.367, 10.473], [2.776, 5.986, 2.668], [1.435, 2.389, 10.45], [0.33, 7.637, 8.795], [9.376, 1.027, 0.327], [9.408, 7.981, 4.247], [7.058, 8.009, 0.929], [2.062, 9.061, 6.938], [0.878, 1.017, 5.852], [4.631, 0.292, 7.599], [0.23, 2.754, 8.33], [5.756, 5.425, 1.868], [7.396, 0.928, 6.984], [4.78, 9.105, 10.181], [6.945, 6.24, 4.74], [1.585, 5.152, 8.78]]}}, "structure_relaxed_by_dft": {"cubic_cell_side_angstrom": 10.479, "positions_angstrom": {"Al": [[6.524, 9.206, 3.969], [6.46, 2.428, 0.723], [2.897, 2.616, 6.361], [4.194, 1.04, 0.261], [8.371, 3.752, 1.807], [0.624, 7.916, 1.557], [3.263, 9.116, 2.485], [7.115, 5.388, 10.098], [4.195, 7.613, 5.011]], "B": [[1.752, 7.39, 4.779], [8.926, 8.92, 9.776], [9.253, 5.123, 8.295], [5.387, 4.159, 5.505], [2.7, 0.78, 3.792], [0.78, 3.923, 2.149], [9.901, 9.856, 7.509], [9.092, 10.341, 5.332], [6.782, 5.011, 7.431], [9.219, 6.484, 0.753], [5.162, 0.939, 2.895], [3.528, 5.486, 6.655]], "N": [[2.401, 1.342, 5.051], [1.445, 3.563, 9.229], [8.894, 0.181, 6.843], [6.171, 6.595, 0.723], [6.163, 0.597, 3.828], [10.47, 5.937, 8.611], [2.777, 6.576, 4.235], [6.503, 5.057, 5.98], [10.17, 0.549, 4.624], [9.607, 8.807, 8.493], [6.564, 4.15, 1.06], [7.811, 5.492, 8.311], [8.389, 9.229, 4.775], [8.626, 7.76, 0.175], [10.466, 1.668, 9.701], [4.306, 1.96, 7.43], [1.901, 10.257, 3.066], [0.749, 10.089, 6.917], [2.531, 7.47, 1.748], [1.053, 8.122, 10.27], [1.037, 2.358, 6.872]], "O": [[6.349, 5.586, 3.372], [6.969, 1.939, 8.219], [3.87, 7.892, 9.671], [8.487, 6.622, 4.386], [9.471, 3.774, 8.036], [1.567, 4.942, 2.592], [1.639, 7.781, 7.797], [6.088, 7.621, 4.995], [6.075, 10.391, 6.942], [5.738, 4.314, 8.187], [8.202, 2.171, 0.63], [5.181, 2.406, 9.945], [9.964, 3.836, 2.402], [2.589, 1.303, 10.375], [5.522, 3.115, 4.68], [7.634, 2.858, 3.156], [2.421, 5.118, 7.367], [10.131, 6.527, 1.723], [2.47, 5.828, 9.954], [4.501, 8.848, 3.702], [10.177, 8.814, 2.852], [3.501, 9.735, 7.164], [4.021, 4.288, 5.964], [1.435, 2.918, 1.461], [7.533, 1.911, 5.703], [8.598, 10.186, 10.233], [5.481, 1.257, 1.543], [7.066, 8.582, 2.411], [4.141, 5.281, 2.131], [4.04, 9.749, 0.985], [3.836, 1.113, 3.061], [6.347, 9.011, 10.323], [0.376, 7.418, 4.802], [10.07, 0.658, 1.742], [4.681, 10.458, 9.235], [2.427, 8.452, 5.447], [4.124, 6.659, 6.541], [8.695, 5.242, 0.478]], "Si": [[5.511, 2.717, 8.369], [6.809, 2.112, 4.28], [0.219, 10.444, 3.077], [2.548, 7.352, 10.47], [2.774, 5.966, 2.678], [1.426, 2.372, 10.434], [0.336, 7.638, 8.792], [9.352, 1.023, 0.314], [9.401, 7.977, 4.243], [7.06, 8.004, 0.933], [2.061, 9.055, 6.922], [0.881, 1.026, 5.829], [4.623, 0.3, 7.582], [0.232, 2.745, 8.312], [5.744, 5.411, 1.864], [7.392, 0.936, 6.986], [4.782, 9.09, 10.159], [6.936, 6.231, 4.735], [1.584, 5.142, 8.781]]}}, "run_times": ["melt and quench on the learned potential PET-MAD-S 1.6 (with VASP's single points, to correct its pressure), 6 runs (97 to 102 atoms): 5,406 to 6,277 s each on 4 vCPUs (AMD EPYC).", "r²SCAN+rVV10 relaxation in VASP, 6 runs (97 to 102 atoms): 229 to 572 s each on 16 vCPUs (AMD EPYC).", "r²SCAN response to a field in VASP, 4 runs (97 to 102 atoms): 723 to 1,354 s each on 16 vCPUs (AMD EPYC, Intel Xeon).", "r²SCAN+rVV10 force constants in VASP, 4 runs (97 to 102 atoms): 238 to 685 s each on 16 vCPUs (AMD EPYC, Intel Xeon).", "r²SCAN+rVV10 elastic constants in VASP, 6 runs (97 to 102 atoms): 499 to 1,124 s each on 16 vCPUs (AMD EPYC, Intel Xeon).", "HSE06 levels in VASP, 4 runs (97 to 102 atoms): 102 to 168 s each on 16 vCPUs (AMD EPYC, Intel Xeon).", "r²SCAN optical spectrum in VASP, 4 runs (97 to 102 atoms): 252 to 519 s each on 16 vCPUs (AMD EPYC, Intel Xeon).", "r²SCAN response to a field in VASP (again, by damped steps, as the Born charges had missed their sum rule) (102 atoms): 1,699 s on 16 vCPUs (Intel Xeon)."]}